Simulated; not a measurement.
{"formula": "Ti3Ni12Sn", "space_group": "P4/mmm", "property": "electric field gradients and quadrupole couplings", "method": {"name": "r²SCAN", "program": "our DFT code", "known_error": "In our tests on 74 crystals, 83 quadrupole couplings of various elements lay typically 10% from the measured ones, and within 25% four times in five, though small ones can be far off."}, "notes": ["The gradients are for atoms at rest. Vzz is the tensor's principal value of largest size. A coupling is the size of eQVzz/h, for the isotope's tabulated quadrupole moment Q (Stone, IAEA, INDC(NDS)-0833, 2021). A site's number counts its element's sites in the structure's order.", "Spin–orbit coupling is left out, which can move the gradients at and beside Sn. In our tests it moved some heavy elements' by next to nothing, and Bi's in Bi₂Se₃ by over half."], "caution": "Some of these results are doubtful; see the notes after them.", "values": {"sites": {"Ti1": {"Vzz_1e21_V_per_m2": -0.2, "asymmetry": 0.0, "Vzz_axis": "along c", "isotope": "49Ti", "quadrupole_coupling_size_MHz": 1.21, "highest_NQR_line_MHz": 0.26}, "Ti2": {"Vzz_1e21_V_per_m2": 0.28, "asymmetry": 0.0, "Vzz_axis": "along c", "isotope": "49Ti", "quadrupole_coupling_size_MHz": 1.67, "highest_NQR_line_MHz": 0.357}, "Ni1": {"Vzz_1e21_V_per_m2": -3.61, "asymmetry": 0.0, "isotope": "61Ni", "quadrupole_coupling_size_MHz": 14.1, "highest_NQR_line_MHz": 7.07}, "Ni2": {"Vzz_1e21_V_per_m2": -3.15, "asymmetry": 0.0, "isotope": "61Ni", "quadrupole_coupling_size_MHz": 12.3, "highest_NQR_line_MHz": 6.17}, "Ni3": {"Vzz_1e21_V_per_m2": -3.96, "asymmetry": 0.0, "isotope": "61Ni", "quadrupole_coupling_size_MHz": 15.5, "highest_NQR_line_MHz": 7.75}, "Ni4": {"Vzz_1e21_V_per_m2": -3.58, "asymmetry": 0.1, "isotope": "61Ni", "quadrupole_coupling_size_MHz": 14.0, "highest_NQR_line_MHz": 7.02}, "Ni5": {"Vzz_1e21_V_per_m2": -4.25, "asymmetry": 0.2, "isotope": "61Ni", "quadrupole_coupling_size_MHz": 16.7, "highest_NQR_line_MHz": 8.39}, "Sn": {"Vzz_1e21_V_per_m2": 2.64, "asymmetry": 0.0}}}, "structure": {"cell": {"a": 3.604, "c": 14.374}, "sites": [["Ti", "1a", 0, 0, 0], ["Ti", "2g", 0, 0, 0.2464], ["Ni", "1c", 0.5, 0.5, 0], ["Ni", "1d", 0.5, 0.5, 0.5], ["Ni", "2h", 0.5, 0.5, 0.2461], ["Ni", "4i", 0, 0.5, 0.1226], ["Ni", "4i", 0, 0.5, 0.3673], ["Sn", "1b", 0, 0, 0.5]], "relaxed_in": "r²SCAN", "starting_structure": "a calculated one from the Alexandria database"}, "ground_state": {"method": "r²SCAN", "program": "our DFT code", "energy_above_hull_meV_per_atom": 5, "magnetic_order": "none"}, "notes_on_the_results": {"notes": ["At Ti1, a coarser mesh of k-points changes the gradient by 8%.", "The gradient at Ni1, Ni2, Ni3, Ni4 and Ni5 is less sure than the known error says. In our repeats of gradients over 0.3 × 10²¹ V/m² that passed our other checks, our DFT code's and VASP's sizes differed by over a quarter at 17 of 48 sites of Ni and 12 of 44 of Ir, against 4% of all others.", "At Ni1, Ni2, Ni3, Ni4, Ni5 and Sn, a coarser mesh of k-points may change the gradient by up to a quarter, or by 0.04 × 10²¹ V/m² where it is small."]}, "run_times": {"this_property": ["Our DFT code, r²SCAN single point with electric field gradients (16 atoms, 972 k-points): 61 s on 16 vCPUs (Intel Xeon).", "Our DFT code, r²SCAN single point with electric field gradients (16 atoms, 484 k-points): 37 s on 4 vCPUs (AMD EPYC).", "Together these used 19 vCPU-minutes."]}}